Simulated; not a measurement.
{"material": "amorphous Bi₃₉Ta₃₇Zr₂₄ oxide", "nominal_atomic_percent": {"Bi": 13.04, "O": 66.56, "Ta": 12.37, "Zr": 8.03}, "how_its_cells_were_made": "The learned potential PET-MAD-S 1.6 cooled 6 melts of about 101 atoms (starting temperature 4200 to 4500 K) at 92 to 99 K/ps, with its pressure corrected to DFT's, to 45% of their starting temperature, and then to 300 K in a few ps. VASP, in r²SCAN+rVV10 without spin, then relaxed each glass's atoms and volume at 0 K. Springs kept the hot anions from pairing. So fast a quench leaves more disorder than a real glass has, and the composition may really crystallise or unmix.", "cell": "Number 3 of 6. One cell's values scatter about the glass's.", "atoms_in_the_cell": {"Bi": 13, "O": 68, "Ta": 13, "Zr": 8}, "structure": {"method": "A learned potential's quench, last relaxed in r²SCAN+rVV10 by our DFT code.", "cubic_cell_side_angstrom": 11.489, "positions_angstrom": {"Bi": [[6.98, 5.6, 8.37], [6.4, 7.61, 0.37], [4.81, 4.59, 1.6], [9.22, 9.11, 6.77], [8.54, 1.04, 7.98], [3.61, 6.52, 5.38], [1.78, 3.09, 11.06], [6.21, 9.31, 8.01], [3.84, 11.49, 9.71], [1.52, 5.32, 2.62], [1.64, 2.44, 7.04], [2.79, 1.66, 3.12], [1.05, 10.45, 0.89]], "O": [[11.35, 2.06, 5.69], [9.39, 5.13, 10.01], [9.84, 10.12, 4.64], [0.91, 10.42, 5.2], [10.88, 8.99, 8.64], [10.54, 9.8, 1.93], [4.09, 11.27, 7.57], [5.6, 3.89, 10.61], [3.05, 1.95, 9.55], [8.44, 8.45, 1.85], [2.41, 7.31, 9.39], [3.48, 4.93, 3.32], [1.17, 3.06, 2.33], [8.18, 1.79, 10.34], [1.43, 0.42, 7.6], [6.6, 1.26, 6.76], [3.76, 6.07, 0.33], [0.06, 3.27, 9.03], [6.44, 3.44, 7.97], [0.73, 5.08, 0.04], [4.19, 11.01, 4.87], [3.71, 8.69, 5.72], [4.17, 9.11, 2.84], [3.0, 4.36, 9.75], [11.01, 7.52, 3.7], [1.72, 10.97, 10.31], [8.36, 8.07, 4.58], [8.46, 10.94, 0.35], [10.95, 7.64, 6.63], [5.61, 0.66, 0.85], [8.02, 8.33, 10.73], [10.19, 3.51, 3.33], [6.97, 3.2, 1.47], [6.39, 9.79, 5.98], [10.28, 11.28, 6.87], [8.7, 2.24, 5.9], [1.79, 9.38, 7.83], [6.22, 10.48, 3.19], [10.77, 10.36, 10.91], [4.02, 2.7, 7.23], [4.74, 5.32, 8.42], [5.66, 7.37, 4.5], [8.99, 4.23, 7.41], [11.37, 4.89, 6.75], [3.48, 3.09, 0.98], [0.87, 0.73, 3.37], [9.95, 0.9, 3.61], [11.42, 6.3, 9.15], [7.98, 10.43, 8.31], [7.43, 7.67, 7.49], [5.38, 9.45, 0.32], [9.65, 5.41, 1.25], [0.63, 4.71, 4.5], [9.7, 5.82, 5.04], [7.33, 5.79, 2.72], [2.66, 1.28, 5.51], [3.17, 11.44, 1.75], [0.16, 0.9, 0.84], [5.57, 2.71, 4.92], [10.71, 7.79, 0.04], [5.43, 7.21, 9.97], [9.68, 2.41, 1.12], [1.87, 6.96, 4.23], [6.65, 5.23, 6.23], [7.98, 4.07, 4.47], [5.49, 1.54, 9.54], [10.47, 0.85, 9.33], [1.69, 6.71, 6.72]], "Ta": [[0.85, 7.74, 8.13], [7.0, 3.18, 6.04], [4.63, 3.24, 8.98], [0.2, 6.44, 5.26], [3.77, 6.19, 9.95], [10.53, 4.65, 8.46], [5.25, 9.29, 4.47], [10.61, 5.95, 11.25], [11.02, 0.2, 5.08], [4.96, 10.58, 1.77], [11.01, 1.98, 2.47], [9.33, 9.26, 0.29], [9.68, 8.76, 3.34]], "Zr": [[9.76, 0.84, 11.21], [0.23, 10.84, 8.88], [7.53, 6.24, 4.64], [2.58, 10.5, 6.24], [10.03, 3.79, 5.39], [6.5, 2.12, 11.29], [4.78, 1.13, 6.04], [8.47, 4.15, 2.33]]}}, "density": {"method": "The volume that VASP's r²SCAN+rVV10 gave after the learned potential's quench.", "known_error": "It was 4% from the measured density (root mean square) in 45 oxide glasses and dense films.", "g_per_cm3": 7.54}, "thermal_conductivity": {"method": "Calculated by the harmonic theory of Allen and Feldman, in r²SCAN+rVV10 without spin, by our plane-wave PAW DFT code. That relaxed the cell's atoms again at its volume, to 0.003 eV/Å, and found its force constants by perturbation theory, at 500 eV and Γ. They were interpolated to 4×4×4 wavevectors, with the long-ranged forces of the Born charges. A mode's diffusivity sums its couplings to the others by the heat flux, and we gave that sum's delta function a Gaussian's standard deviation of 0.99 meV, which is four spacings of the lower half of the modes. The modes have Bose–Einstein statistics, and the structure is frozen at every temperature. Anharmonicity, the long free paths of sound waves, any electrons' heat and a film's interfaces are left out.", "known_error": "It usually reads low, and it failed its check on films. For about 55 bulk oxide glasses at room temperature, it gave a median 0.8 of the measured value, and 0.65 to 1.1 for eight in ten. About a quarter of those were measured as diffusivities, which we multiplied by our own heat capacities. For 19 oxide and nitride films the median was 0.8 too, but that range was 0.5 to 1.6, and it predicted the changes between one laboratory's films no better than assuming none. In–Zn and In–Ga–Zn oxides read 0.45 to 0.75, and no oxide of Hf or Zr could be checked. Other temperatures are nearly unchecked, and the cold values can be much lower still, as Si₃N₄'s was at 100 K.", "at_300_k_w_per_m_k": 0.597, "along_x_y_and_z_at_300_k_w_per_m_k": [0.58, 0.64, 0.572], "by_temperature_w_per_m_k": {"100 K": 0.299, "150 K": 0.408, "200 K": 0.491, "250 K": 0.553, "300 K": 0.597, "400 K": 0.653, "500 K": 0.685, "600 K": 0.703}}, "dielectric_response": {"method": "Perturbation theory in r²SCAN+rVV10 by our DFT code, on a shifted 2×2×2 mesh, with the ions' part from the harmonic modes at Γ. One soft mode can dominate that part in a cell.", "known_error": "These weren't themselves checked against measurements. In 356 oxide cells both constants were a median 2% above those of a method in VASP, whose static constant erred by about 25% against measured oxides. That one was 1.6 to 1.8 times too high for five of nine films with much La or Zr, and only 0.4 to 0.6 of the four highest measured constants, those of Nb₂O₅, SrTa₂O₆, LaLuO₃ and a bismuth borate.", "electronic_dielectric_constant": 4.63, "static_dielectric_constant": 24.3, "mean_born_charges_e": {"Bi": 4.16, "O": -2.51, "Ta": 5.79, "Zr": 5.17}}, "run_times": ["r²SCAN+rVV10 relaxation, perturbation theory with a field and Allen–Feldman sums in our DFT code (102 atoms): 675 s on 16 vCPUs (AMD EPYC)."]}